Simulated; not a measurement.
{"formula": "CsCmNb2O7", "space_group": "Pmc2_1", "property": "altermagnetism and spin splitting", "method": {"name": "r²SCAN", "program": "dft", "known_error": "Its classing of a given order agreed with a second analysis for all 137 antiferromagnets in our tests, and r²SCAN overstated the largest splitting by 40% in the one metal that we set against photoemission (Yang et al., arXiv:2405.12575)."}, "notes": ["These values belong to the calculated collinear order, which may well not be the real one, and another order would have others.", "In the calculated order, spins are opposed in all of the Cm–Cm pairs at 3.85 Å and in none at 5.42 Å. The real crystal's pattern can be another.", "The remaining notes are on the crystal's structure and ground state.", "Nearly all the compounds of Cm from which the hull is built are copies of like elements' compounds, so a missing competing phase is likelier than usual.", "The gap in r²SCAN is typically 20 to 30% too narrow, by our tests.", "With spin–orbit coupling a gap in r²SCAN is usually too narrow, so it needn't be nearer the real one than the gap without.", "r²SCAN can choose the wrong magnetic order, or give one to a crystal that really has none."], "caution": "Some of these results are doubtful; see the notes after them.", "values": {"is_altermagnet": true, "largest_spin_moment_within_a_sphere_μB": 6.37, "wave_type": "d", "mean_splitting_in_the_top_1_eV_of_filled_states_eV": 0.019, "mean_splitting_in_the_bottom_1_eV_of_empty_states_eV": 0.007, "largest_splitting_in_those_filled_states_eV": 0.111, "is_clearly_below_other_sorts_of_order": false, "best_other_order_less_best_altermagnet_meV_per_magnetic_atom": 0.0}, "structure": {"cell": {"a": 11.304, "b": 5.416, "c": 5.483}, "sites": [["Cs", "2a", 0, 0.2366, 0], ["Cm", "2b", 0.5, 0.2503, 0.0279], ["Nb", "4c", 0.2986, 0.2484, 0.4862], ["O", "2b", 0.5, 0.1704, 0.4524], ["O", "4c", 0.1448, 0.3009, 0.4948], ["O", "4c", 0.3083, 0.0581, 0.1674], ["O", "4c", 0.3569, 0.4633, 0.7579]], "relaxed_in": "r²SCAN", "starting_structure": "a guess, made by putting other elements into another crystal's structure, with its cell estimated from like compounds, by learned potentials and a fit to DFT's volumes"}, "ground_state": {"method": "r²SCAN", "program": "dft", "energy_above_hull_meV_per_atom": 14, "magnetic_order": "antiferromagnetic"}, "notes_on_the_results": {"notes": ["It is an altermagnet, of d-wave type. No translation or inversion takes one spin's atoms to the other's, but a twofold screw rotation does. So the two spins' bands are split, with a sign that changes across two surfaces through Γ. Of the orders that were searched, the best that isn't an altermagnet lies within 0.5 meV per Cm of it, which is too close to rank. That compares the best order of each sort on the structure and k-points of the search's rougher runs, and so leaves out what each gains by relaxing. The two oppose about the same shares of the near pairs of spins, so a list of orders by those shares may show them as one. An order that alternates from cell to cell is no altermagnet. For each of the 7 distinct ways to double the cell, the one that is most like this order was also run, with no atom moved from this order's own relaxed structure. The lowest of those, which alternates across the (100) planes, lies within 0.5 meV per Cm of it, which is too close to rank. The energy that is given for the best other order counts the lowest of the doubled cells too.", "The splittings leave out spin–orbit coupling, and are between each band and the same band of the other spin at its k-point. A mean splitting is over a mesh of 251 k-points that is skewed to keep off the planes where symmetry allows no splitting. The largest splitting found in the top 1 eV of the filled states is 0.11 eV, between −0.27 and −0.16 eV from the valence top, at a point near k = (0.32, 0.28, 0.3). Bands are paired in order of energy, which understates a splitting where they cross. Here k is in the reciprocal axes of the conventional cell."]}, "run_times": {"this_property": ["r²SCAN single point with band energies (22 atoms, 144 k-points, bands at 125 k-points, spin-polarised): 2.9 min on 16 vCPUs (Intel Xeon).", "r²SCAN single point, 8 runs (spin-polarised): from 53 s (22 atoms, 64 k-points) to 1.8 min (44 atoms, 32 k-points) on 16 vCPUs (Intel Xeon), summing to 10 min.", "Together these used 3.5 vCPU-hours."]}}